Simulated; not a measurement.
{"material": "amorphous Sn₅₆Si₂₀Mg₁₉Ga₅ oxide", "nominal_atomic_percent": {"Ga": 1.8, "Mg": 6.82, "O": 64.09, "Si": 7.18, "Sn": 20.11}, "how_its_cells_were_made": "The learned potential PET-MAD-S 1.6 cooled 6 melts of about 99 atoms (starting temperature 3200 to 3700 K) at 71 to 82 K/ps, with its pressure corrected to DFT's, to 45% of their starting temperature, and then to 300 K in a few ps. VASP, in r²SCAN+rVV10 without spin, then relaxed each glass's atoms and volume at 0 K. Springs kept the hot anions from pairing. So fast a quench leaves more disorder than a real glass has, and the composition may really crystallise or unmix.", "cell": "Number 6 of 6. One cell's values scatter about the glass's.", "atoms_in_the_cell": {"Mg": 7, "O": 63, "Si": 8, "Sn": 20}, "structure": {"method": "A learned potential's quench, last relaxed in r²SCAN+rVV10 by our DFT code.", "cubic_cell_side_angstrom": 10.882, "positions_angstrom": {"Mg": [[4.5, 5.67, 3.12], [3.46, 9.41, 2.52], [7.64, 0.37, 9.31], [8.72, 6.46, 9.47], [6.18, 0.27, 2.95], [10.1, 6.67, 7.0], [10.34, 5.99, 1.17]], "O": [[8.48, 6.46, 5.76], [1.04, 0.02, 0.06], [0.21, 0.63, 5.94], [3.11, 1.5, 6.01], [2.37, 9.93, 6.36], [5.09, 2.1, 1.04], [0.22, 4.36, 2.04], [6.35, 9.38, 3.91], [2.66, 5.21, 2.58], [6.85, 9.92, 10.71], [0.72, 2.75, 7.31], [1.56, 3.52, 4.71], [10.31, 9.49, 2.35], [0.7, 3.7, 10.04], [8.95, 4.9, 0.07], [6.45, 6.43, 3.84], [8.32, 7.53, 7.93], [2.55, 2.33, 1.5], [3.41, 4.15, 10.42], [5.49, 0.66, 9.48], [4.48, 7.79, 2.97], [9.34, 10.19, 10.23], [5.25, 8.96, 8.89], [4.16, 9.77, 0.31], [6.22, 2.77, 6.4], [1.02, 6.39, 5.42], [5.23, 10.66, 6.4], [6.95, 8.01, 1.85], [0.29, 7.02, 2.71], [5.69, 3.7, 9.3], [10.07, 4.54, 4.72], [9.04, 7.45, 0.4], [3.52, 7.67, 6.41], [9.98, 1.72, 10.72], [8.0, 10.79, 2.13], [0.08, 0.22, 8.51], [4.27, 6.48, 8.8], [8.87, 4.65, 8.25], [2.95, 10.46, 8.71], [3.59, 3.98, 7.24], [1.29, 6.07, 0.07], [6.34, 8.1, 6.27], [4.36, 2.85, 3.5], [6.38, 5.6, 7.11], [8.75, 5.79, 2.48], [8.74, 2.52, 6.11], [10.16, 1.8, 3.63], [1.68, 9.02, 3.82], [8.92, 9.82, 5.09], [1.91, 8.77, 1.38], [8.03, 2.28, 9.06], [5.51, 5.39, 1.3], [10.83, 8.51, 6.69], [4.19, 0.36, 2.71], [10.54, 6.64, 8.93], [4.14, 5.16, 5.04], [1.85, 5.73, 8.21], [7.26, 3.55, 4.1], [2.77, 2.03, 8.98], [6.82, 6.33, 10.09], [7.14, 0.95, 4.59], [1.86, 8.07, 9.26], [8.05, 10.55, 7.48]], "Si": [[1.17, 6.61, 9.42], [10.58, 0.36, 10.15], [3.94, 1.91, 2.23], [7.35, 2.43, 5.26], [5.36, 10.0, 10.1], [7.32, 6.97, 6.83], [6.06, 7.92, 3.25], [0.78, 8.53, 2.53]], "Sn": [[4.1, 9.4, 7.35], [8.2, 5.26, 4.24], [7.43, 6.11, 1.08], [1.86, 0.83, 7.36], [4.44, 2.27, 10.06], [9.42, 0.06, 3.51], [1.98, 3.81, 8.49], [0.94, 5.24, 3.73], [9.91, 10.23, 6.92], [7.17, 3.67, 7.89], [10.68, 2.66, 5.41], [6.94, 10.0, 5.8], [8.41, 9.24, 0.9], [4.25, 5.86, 6.93], [1.66, 8.23, 5.67], [5.05, 5.44, 10.21], [2.31, 9.54, 10.41], [9.58, 3.42, 9.82], [3.5, 3.23, 5.27], [1.87, 4.19, 0.97]]}}, "density": {"method": "The volume that VASP's r²SCAN+rVV10 gave after the learned potential's quench.", "known_error": "It was 4% from the measured density (root mean square) in 45 oxide glasses and dense films.", "g_per_cm3": 4.87}, "thermal_conductivity": {"method": "Calculated by the harmonic theory of Allen and Feldman, in r²SCAN+rVV10 without spin, by our plane-wave PAW DFT code. That relaxed the cell's atoms again at its volume, to 0.003 eV/Å, and found its force constants by perturbation theory, at 500 eV and Γ. They were interpolated to 4×4×4 wavevectors, with the long-ranged forces of the Born charges. A mode's diffusivity sums its couplings to the others by the heat flux, and we gave that sum's delta function a Gaussian's standard deviation of 1.2 meV, which is four spacings of the lower half of the modes. The modes have Bose–Einstein statistics, and the structure is frozen at every temperature. Anharmonicity, the long free paths of sound waves, any electrons' heat and a film's interfaces are left out.", "known_error": "It usually reads low, and it failed its check on films. For about 55 bulk oxide glasses at room temperature, it gave a median 0.8 of the measured value, and 0.65 to 1.1 for eight in ten. About a quarter of those were measured as diffusivities, which we multiplied by our own heat capacities. For 19 oxide and nitride films the median was 0.8 too, but that range was 0.5 to 1.6, and it predicted the changes between one laboratory's films no better than assuming none. In–Zn and In–Ga–Zn oxides read 0.45 to 0.75, and no oxide of Hf or Zr could be checked. Other temperatures are nearly unchecked, and the cold values can be much lower still, as Si₃N₄'s was at 100 K.", "at_300_k_w_per_m_k": 0.666, "along_x_y_and_z_at_300_k_w_per_m_k": [0.691, 0.685, 0.622], "by_temperature_w_per_m_k": {"100 K": 0.365, "150 K": 0.487, "200 K": 0.568, "250 K": 0.625, "300 K": 0.666, "400 K": 0.717, "500 K": 0.747, "600 K": 0.765}}, "dielectric_response": {"method": "Perturbation theory in r²SCAN+rVV10 by our DFT code, on a shifted 2×2×2 mesh, with the ions' part from the harmonic modes at Γ. One soft mode can dominate that part in a cell.", "known_error": "These weren't themselves checked against measurements. In 356 oxide cells both constants were a median 2% above those of a method in VASP, whose static constant erred by about 25% against measured oxides. That one was 1.6 to 1.8 times too high for five of nine films with much La or Zr, and only 0.4 to 0.6 of the four highest measured constants, those of Nb₂O₅, SrTa₂O₆, LaLuO₃ and a bismuth borate.", "electronic_dielectric_constant": 3.36, "static_dielectric_constant": 10.2, "mean_born_charges_e": {"Mg": 2.15, "O": -1.87, "Si": 3.2, "Sn": 3.86}}, "run_times": ["r²SCAN+rVV10 relaxation, perturbation theory with a field and Allen–Feldman sums in our DFT code (98 atoms): 562 s on 16 vCPUs (AMD EPYC)."]}